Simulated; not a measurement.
{"material": "amorphous C₇₀H₃₀ at 2.146 g/cm³", "nominal_atomic_percent": {"C": 70.0, "H": 30.0}, "how_its_cells_were_made": "Learned potentials (NEPs) cooled 6 melts of about 127 atoms (starting temperature 4000 K) at 35 to 140 K/ps, at the stated density. Of several coolings of each, the amorphous one of lowest energy was annealed by the learned potential PET-MAD. The amorphous ones were 5 from NEP89. VASP, in r²SCAN+rVV10 without spin, then relaxed each glass's atoms at 0 K. Springs hindered gas molecules from forming while it was hot. The density is an input. So fast a quench leaves far more dangling bonds than a real film has, and the composition may really crystallise or unmix.", "remarks": ["Some of these results are doubtful; see the notes after them."], "cell": "Number 1 of 5. One cell's values scatter about the glass's.", "atoms_in_the_cell": {"C": 89, "H": 38}, "structure": {"method": "A learned potential's quench, last relaxed in r²SCAN+rVV10 by our DFT code.", "cubic_cell_side_angstrom": 9.498, "positions_angstrom": {"C": [[7.4, 6.81, 1.42], [2.72, 6.79, 1.58], [7.36, 6.22, 8.01], [1.44, 0.28, 2.73], [8.29, 6.91, 8.7], [8.8, 7.77, 3.67], [3.22, 5.51, 1.35], [1.92, 6.45, 5.16], [6.71, 4.99, 8.57], [9.26, 1.47, 7.68], [2.72, 7.34, 5.86], [8.37, 9.27, 8.99], [7.82, 7.86, 4.55], [4.62, 2.53, 6.96], [9.37, 2.89, 1.32], [4.24, 0.11, 3.28], [2.22, 2.06, 1.07], [8.57, 3.8, 7.45], [4.56, 3.65, 2.22], [2.44, 0.99, 1.94], [4.87, 8.4, 0.49], [2.02, 0.83, 7.47], [7.61, 4.51, 2.17], [5.97, 9.0, 9.35], [2.18, 1.9, 6.61], [8.77, 1.52, 1.6], [8.9, 8.06, 8.1], [8.62, 6.6, 0.63], [9.13, 4.2, 4.04], [0.49, 0.96, 3.68], [7.93, 7.49, 5.96], [0.13, 7.54, 1.34], [7.39, 3.75, 8.09], [2.72, 3.91, 4.7], [7.56, 1.22, 1.06], [6.68, 4.34, 4.43], [5.33, 4.87, 6.74], [2.28, 6.15, 3.82], [4.21, 4.16, 8.78], [3.47, 4.63, 2.42], [1.23, 2.95, 0.81], [2.73, 7.41, 7.24], [8.8, 8.45, 2.32], [3.45, 2.8, 4.74], [3.75, 8.04, 7.92], [7.24, 2.06, 5.23], [9.31, 5.04, 5.06], [7.39, 8.3, 1.74], [2.36, 7.15, 2.87], [0.82, 0.62, 8.06], [0.36, 9.01, 8.93], [7.04, 6.58, 6.66], [7.28, 9.27, 0.58], [5.66, 0.19, 5.21], [5.92, 9.21, 7.97], [9.22, 5.24, 0.59], [8.06, 0.82, 8.01], [6.89, 0.55, 7.28], [3.67, 8.23, 5.2], [4.86, 8.63, 7.25], [5.41, 0.5, 3.86], [1.26, 2.94, 6.52], [8.72, 4.14, 1.33], [1.93, 4.2, 5.98], [3.67, 8.13, 9.32], [6.04, 5.87, 6.03], [4.8, 8.75, 5.87], [2.43, 7.77, 0.51], [5.21, 5.09, 8.2], [6.79, 5.74, 1.94], [0.0, 2.75, 7.12], [3.33, 8.8, 3.99], [6.38, 3.32, 5.25], [1.12, 8.18, 0.42], [5.95, 5.67, 4.59], [9.44, 0.39, 2.39], [1.06, 5.42, 5.8], [6.64, 0.89, 5.93], [2.78, 4.85, 3.6], [0.76, 5.13, 9.27], [8.89, 8.12, 6.67], [3.1, 4.85, 0.01], [1.7, 4.06, 9.38], [2.01, 8.52, 3.4], [4.03, 2.97, 8.22], [3.49, 2.0, 5.96], [7.76, 4.19, 3.49], [5.4, 3.58, 6.29], [3.77, 0.7, 2.09]], "H": [[6.91, 2.82, 8.37], [4.91, 5.62, 4.26], [6.75, 4.99, 0.15], [6.61, 8.57, 2.45], [1.83, 3.58, 8.41], [4.92, 8.19, 1.54], [8.2, 2.32, 5.66], [8.91, 4.79, 7.25], [4.24, 2.62, 2.26], [4.1, 2.5, 3.96], [1.37, 8.32, 4.26], [7.48, 1.8, 4.19], [5.22, 1.66, 7.16], [2.93, 5.66, 8.8], [1.92, 6.98, 7.8], [6.06, 1.17, 3.31], [3.77, 1.0, 5.71], [0.5, 2.04, 3.75], [3.26, 2.32, 8.57], [0.64, 6.84, 1.98], [4.92, 6.11, 8.43], [8.42, 5.46, 5.46], [0.15, 7.15, 3.92], [2.69, 4.48, 6.72], [5.83, 5.82, 2.42], [6.96, 2.0, 0.63], [2.88, 0.24, 7.69], [6.91, 8.36, 4.27], [0.75, 5.8, 6.77], [0.06, 8.81, 6.18], [5.07, 3.81, 1.28], [4.49, 1.14, 1.42], [0.46, 3.79, 3.49], [6.45, 6.45, 4.04], [3.16, 2.38, 0.67], [5.29, 3.75, 3.02], [1.0, 5.96, 8.62], [0.29, 0.46, 4.62]]}}, "density": {"method": "It's an input.", "g_per_cm3": 2.15}, "pressure": {"method": "The static pressure at that density, in r²SCAN+rVV10 by our DFT code.", "known_error": "It was within 1.5 GPa of VASP's in 19 films. It depends on the quench, and isn't a prediction of a deposited film's stress.", "caution": "Some of these results are doubtful; see the notes after them.", "gpa": 10.5, "notes_on_the_results": {"caution": ["At this density the quenched network is strongly compressed, so the values below aren't those of a film that is free of stress."]}}, "thermal_conductivity": {"method": "Calculated by the harmonic theory of Allen and Feldman, in r²SCAN+rVV10 without spin, by our plane-wave PAW DFT code. That relaxed the cell's atoms again at its volume, to 0.003 eV/Å, and found its force constants by perturbation theory, at 500 eV and the k-point (¼, ¼, ¼). They were interpolated to 4×4×4 wavevectors. The long-ranged forces of the Born charges are left out in this cell, where the filled and empty levels at that k-point, which may be a defect's, lie within 0.5 eV, and the levels there are smeared by 0.05 eV. A mode's diffusivity sums its couplings to the others by the heat flux, and we gave that sum's delta function a Gaussian's standard deviation of 2.6 meV, which is four spacings of the lower half of the modes. The modes have Bose–Einstein statistics, and the structure is frozen at every temperature. Anharmonicity, the long free paths of sound waves, any electrons' heat and a film's interfaces are left out.", "known_error": "It failed its check, and can read far too low. For 17 films of silicon nitride, silicon and carbon at room temperature, it gave a median 0.7 of the measured value, and 0.4 to 1.0 for eight in ten. It told them apart no better than one constant does. Hydrogenated silicon came out at a third of the measured value, and a bulk diamond-like carbon at under a tenth. Three carbon films read 0.8 to 1.5 at room temperature, and 0.4 to 0.9 at 100 K.", "cautions": ["Some of these results are doubtful; see the notes after them."], "at_300_k_w_per_m_k": 1.33, "along_x_y_and_z_at_300_k_w_per_m_k": [1.23, 1.36, 1.42], "by_temperature_w_per_m_k": {"100 K": 0.383, "150 K": 0.658, "200 K": 0.919, "250 K": 1.15, "300 K": 1.33, "400 K": 1.62, "500 K": 1.81, "600 K": 1.94}, "notes_on_the_results": {"cautions": ["In this cell, halving or doubling the Gaussian changes the value at 100 K by 13%."]}}, "notes_on_the_results": {"remarks": ["1 of the 6 melts ended with crystallites or stacked layers, and is left out."]}, "run_times": ["r²SCAN+rVV10 relaxation, perturbation theory and Allen–Feldman sums in our DFT code (127 atoms): 457 s on 16 vCPUs (AMD EPYC)."]}